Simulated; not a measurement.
{"material": "amorphous SiO₂/largely crystalline HfO₂ with an oxide layer of 50% Mg and 50% W", "family": "dipole layers between amorphous silica and largely crystalline hafnia", "design": {"dopant": "Mg", "codopant": "W", "share": 50}, "added_cations_1e14_per_cm2": {"Mg": 3.63, "W": 3.63}, "method": "Learned potentials made this structure. NEP89 quenched the two films, and PET-MAD relaxed them, and then, with every mass set to 25 u, melted the middle of the stack at 5000 K, held it at 3200 K for 4.5 ps, cooled it to 1400 K in 9 ps and then to 100 K, and relaxed it. r²SCAN at 500 eV (PAW, Γ point, dipole correction) then relaxed it for up to 12 steps, towards 0.12 eV/Å. Atoms tagged 0 stayed where the potentials put them, and those tagged 2 moved as one body. The undoped stacks' and crystalline oxides' values were calculated beforehand in the DFT code, with the same PAW files. A threshold shift is the vacuum step of a blank, which is the same stack with a layer of HfO₂, less this stack's.", "check_against_measurements": "This method missed its check: for six elements, differences between mean shifts were 0.32 V off, where 0.25 was allowed and predicting no change gives 0.44. That supports a large change's direction, and not its size. The other quantities are unchecked. No measured shift was compared for W.", "limits": "There is no silicon channel, gate metal or fixed charge, and the layer was put at the interface by hand. The potentials have no explicit long-range electrostatics. PET-MAD's energies favour large dipoles more than r²SCAN's do, so it probably exaggerates differences between layers. The slab's free faces can set its gap. The melt's height is fixed by an assumed volume for each oxide, which the added thickness mostly repeats.", "note": "This is one small glass. Its step scatters from glass to glass by 0.6 to 1.2 V, depending on the layer, so only the mean of many is a prediction. A state's shares are as the DFT code divides it among the atoms, and another division would give other shares.", "zero_of_the_shifts": "The blank only adds HfO₂ to HfO₂, which should shift nothing, yet its vacuum step lies 0.26 ± 0.05 V from that of the stack with no layer, for an unknown cause. So the zero of these shifts is unsure by about that much, and those from the blank were mostly more negative than the measured ones. This layer's mean shift is negative from the blank and positive from the stack with no layer, so the calculation doesn't show which way it moves a threshold.", "threshold_shift_of_all_cells_V": {"mean": -0.218, "standard_error": 0.084, "cells": 128, "mean_from_the_stack_with_no_layer": 0.047}, "r2SCAN": {"vacuum_step_hafnia_less_silica_eV": -3.039, "slab_gap_eV": 1.352, "highest_filled_state_shares": {"O": 0.95, "Si": 0.03, "Hf": 0.0, "Mg": 0.02, "W": 0.0}, "lowest_empty_state_shares": {"O": 0.38, "Si": 0.01, "Hf": 0.05, "Mg": 0.0, "W": 0.55}, "threshold_shift_V": 1.133, "largest_force_left_eV_per_angstrom": 0.082, "dopants": {"Mg": {"effective_coordination_number": 4.02, "oxygen_bond_angstrom": 1.985, "share_of_its_oxygens_on_Si": 0.47, "share_of_its_oxygens_on_Hf": 0.13}, "W": {"effective_coordination_number": 4.35, "oxygen_bond_angstrom": 1.832, "share_of_its_oxygens_on_Si": 0.16, "share_of_its_oxygens_on_Hf": 0.47}}, "Si_O_Si_bridges": 44, "oxygens_on_one_Si": 8, "O_O_bonds": 0}, "structure_from_the_learned_potentials": {"cell_angstrom": [10.5, 10.5, 30.0], "elements": "O O O O O Si O Si O O O O Si O Si O Si O Si O O O O Si O Si Si Si O Si O O O Si O Si Si O Si Si O O Si O O Si O Si O O O O O O O Si Si O O O O Si O O O O O O Si O O Si O Hf O O O O Hf Hf O O Hf O O Hf O O Hf O Hf O O O O O Hf O Hf O O O O O O O Hf O O O Hf Hf Hf O O Hf O Hf Hf O O O Hf Hf Hf O O O O O O Hf Hf Hf O O Hf O O O O O O Hf Mg O O O O Mg W O Mg O O W O O O W Mg O W O O O O O", "tags": "000101110101011001100000000101101110000000101101110011000101111110111101122221211211221121212222121122221221211221121212221111222112111211111212111111111111111111111111", "positions_angstrom": [[1.98, 3.914, 8.253], [7.871, 2.614, 8.37], [5.545, 5.747, 6.874], [7.214, 9.586, 9.994], [4.013, 0.08, 6.294], [2.751, 2.224, 11.829], [5.259, 7.978, 10.704], [3.708, 7.468, 10.658], [9.98, 6.447, 5.493], [1.4, 2.78, 12.462], [4.756, 4.007, 8.642], [8.815, 2.12, 13.458], [0.583, 4.335, 8.982], [9.504, 9.111, 11.392], [8.41, 0.564, 13.659], [0.914, 9.46, 9.232], [7.845, 2.907, 6.755], [3.567, 6.083, 9.795], [2.277, 10.23, 9.801], [8.814, 4.104, 6.234], [8.344, 1.584, 5.92], [6.611, 7.559, 8.552], [1.002, 4.284, 5.839], [5.262, 9.753, 6.91], [1.362, 9.98, 6.718], [8.335, 0.04, 6.442], [10.143, 5.045, 6.333], [8.302, 3.352, 12.543], [5.351, 8.254, 6.287], [6.057, 5.203, 12.653], [4.352, 9.426, 15.892], [2.798, 0.661, 8.546], [3.264, 7.105, 12.161], [10.108, 8.773, 12.852], [3.935, 2.063, 12.91], [9.176, 7.733, 6.131], [5.084, 4.227, 7.073], [10.095, 8.07, 7.428], [2.203, 3.553, 6.664], [0.196, 9.522, 7.783], [6.27, 3.27, 6.505], [4.989, 9.603, 8.497], [8.346, 10.166, 10.941], [9.394, 0.018, 7.697], [9.038, 0.898, 10.193], [4.156, 4.552, 10.079], [2.123, 1.965, 6.359], [2.162, 7.222, 13.328], [9.665, 10.015, 13.84], [5.217, 4.943, 11.322], [6.756, 10.362, 6.782], [8.835, 9.25, 5.513], [2.99, 8.814, 10.172], [7.465, 0.347, 14.968], [10.26, 2.956, 9.155], [2.582, 0.539, 6.947], [6.294, 7.138, 7.004], [9.307, 4.657, 12.859], [7.734, 7.048, 6.323], [7.298, 6.238, 12.361], [8.276, 3.184, 10.951], [8.576, 6.07, 13.332], [6.797, 3.759, 13.041], [1.332, 5.854, 13.606], [2.385, 0.762, 11.042], [10.331, 5.324, 7.935], [3.272, 3.361, 10.692], [0.72, 5.053, 10.383], [8.857, 2.4, 9.638], [5.483, 5.716, 14.12], [3.7, 4.014, 6.256], [5.984, 8.714, 9.471], [6.749, 9.718, 17.68], [1.745, 7.285, 22.98], [5.242, 0.602, 24.507], [10.494, 0.915, 22.681], [5.241, 3.409, 24.445], [1.599, 7.542, 20.717], [8.745, 2.035, 22.975], [1.644, 6.324, 18.967], [5.188, 2.393, 20.903], [1.742, 0.602, 24.502], [8.706, 6.294, 19.145], [1.347, 7.118, 17.035], [5.246, 8.662, 24.453], [5.246, 7.286, 22.984], [6.18, 3.654, 15.812], [10.417, 5.198, 18.94], [3.495, 9.95, 24.079], [5.184, 7.455, 20.821], [10.496, 9.952, 24.077], [5.406, 4.734, 19.904], [3.494, 0.916, 22.687], [8.745, 5.849, 24.505], [5.24, 5.848, 24.507], [6.998, 8.694, 22.502], [8.886, 1.017, 18.738], [10.494, 6.168, 22.685], [1.768, 1.144, 19.221], [1.755, 2.342, 20.856], [1.743, 5.848, 24.5], [3.494, 6.169, 22.685], [1.741, 3.409, 24.44], [6.994, 6.17, 22.692], [3.468, 7.552, 18.91], [3.488, 3.438, 22.49], [10.492, 4.698, 24.069], [3.256, 10.289, 18.368], [10.494, 8.689, 22.499], [10.27, 7.722, 18.846], [10.446, 3.713, 20.386], [3.49, 4.699, 24.071], [5.243, 2.034, 22.978], [8.777, 2.251, 20.869], [1.893, 10.121, 20.646], [6.996, 9.952, 24.083], [5.296, 9.976, 20.313], [1.743, 2.034, 22.971], [0.044, 8.966, 20.432], [1.748, 8.66, 24.448], [8.743, 3.41, 24.444], [10.489, 3.44, 22.486], [5.096, 6.401, 18.852], [0.226, 8.835, 17.085], [3.599, 8.982, 20.388], [8.606, 10.001, 20.071], [6.992, 3.443, 22.492], [6.994, 0.92, 22.693], [8.746, 8.661, 24.457], [8.768, 7.526, 20.853], [3.292, 4.985, 18.299], [6.992, 4.699, 24.076], [6.966, 3.23, 20.331], [3.596, 3.718, 20.383], [8.427, 4.737, 20.336], [8.749, 0.603, 24.504], [6.893, 8.851, 20.393], [1.237, 4.3, 16.842], [9.428, 7.398, 13.39], [1.659, 9.872, 16.013], [5.29, 6.317, 16.733], [3.503, 8.692, 22.497], [3.328, 2.543, 18.788], [8.746, 7.288, 22.985], [4.814, 7.576, 15.064], [9.168, 0.049, 16.968], [4.021, 1.66, 16.07], [3.448, 4.106, 15.578], [6.908, 7.364, 18.95], [0.83, 4.548, 12.195], [2.719, 3.41, 17.066], [7.638, 5.341, 17.479], [1.94, 5.853, 15.553], [1.817, 1.737, 17.1], [6.675, 8.242, 15.268], [6.667, 5.304, 15.955], [1.185, 8.494, 12.945], [0.398, 10.143, 18.704], [1.846, 4.816, 20.456], [7.64, 9.42, 16.216], [4.632, 2.783, 14.495], [7.349, 2.208, 18.675], [3.24, 0.074, 16.564], [8.1, 5.692, 14.856], [2.956, 7.376, 14.719], [7.613, 0.147, 12.317], [10.5, 2.26, 18.965], [8.975, 8.114, 16.436]]}, "structure_after_r2SCAN": {"cell_angstrom": [10.5, 10.5, 30.0], "elements": "O O O O O Si O Si O O O O Si O Si O Si O Si O O O O Si O Si Si Si O Si O O O Si O Si Si O Si Si O O Si O O Si O Si O O O O O O O Si Si O O O O Si O O O O O O Si O O Si O Hf O O O O Hf Hf O O Hf O O Hf O O Hf O Hf O O O O O Hf O Hf O O O O O O O Hf O O O Hf Hf Hf O O Hf O Hf Hf O O O Hf Hf Hf O O O O O O Hf Hf Hf O O Hf O O O O O O Hf Mg O O O O Mg W O Mg O O W O O O W Mg O W O O O O O", "tags": "000101110101011001100000000101101110000000101101110011000101111110111101122221211211221121212222121122221221211221121212221111222112111211111212111111111111111111111111", "positions_angstrom": [[1.98, 3.914, 8.253], [7.871, 2.614, 8.37], [5.545, 5.747, 6.874], [7.176, 9.601, 9.952], [4.013, 0.08, 6.294], [2.69, 2.188, 11.783], [5.238, 7.94, 10.687], [3.678, 7.459, 10.63], [9.98, 6.447, 5.493], [1.355, 2.728, 12.469], [4.756, 4.007, 8.642], [8.735, 2.089, 13.486], [0.583, 4.335, 8.982], [9.401, 9.071, 11.374], [8.27, 0.543, 13.615], [0.914, 9.46, 9.232], [7.845, 2.907, 6.755], [3.5, 6.075, 9.779], [2.267, 10.223, 9.781], [8.814, 4.104, 6.234], [8.344, 1.584, 5.92], [6.611, 7.559, 8.552], [1.002, 4.284, 5.839], [5.262, 9.753, 6.91], [1.362, 9.98, 6.718], [8.335, 0.04, 6.442], [10.143, 5.045, 6.333], [8.253, 3.303, 12.525], [5.351, 8.254, 6.287], [5.991, 5.134, 12.558], [4.069, 9.283, 15.848], [2.798, 0.661, 8.546], [3.222, 7.138, 12.152], [9.975, 8.73, 12.834], [3.915, 1.987, 12.802], [9.176, 7.733, 6.131], [5.084, 4.227, 7.073], [10.095, 8.07, 7.428], [2.203, 3.553, 6.664], [0.196, 9.522, 7.783], [6.27, 3.27, 6.505], [4.989, 9.603, 8.497], [8.305, 10.172, 10.887], [9.394, 0.018, 7.697], [9.056, 0.878, 10.169], [4.063, 4.529, 10.028], [2.123, 1.965, 6.359], [2.029, 7.188, 13.231], [9.48, 9.944, 13.847], [5.137, 4.9, 11.259], [6.756, 10.362, 6.782], [8.835, 9.25, 5.513], [2.993, 8.818, 10.154], [7.206, 0.334, 14.837], [10.26, 2.956, 9.155], [2.582, 0.539, 6.947], [6.294, 7.138, 7.004], [9.236, 4.615, 12.86], [7.734, 7.048, 6.323], [7.218, 6.19, 12.314], [8.282, 3.143, 10.943], [8.479, 6.016, 13.304], [6.738, 3.713, 12.966], [1.184, 5.826, 13.441], [2.313, 0.736, 11.028], [10.331, 5.324, 7.935], [3.178, 3.347, 10.656], [0.721, 5.064, 10.37], [8.863, 2.381, 9.617], [5.365, 5.631, 14.021], [3.7, 4.014, 6.256], [5.96, 8.701, 9.459], [6.498, 9.696, 17.589], [1.329, 7.176, 22.731], [4.826, 0.494, 24.259], [10.078, 0.807, 22.433], [4.825, 3.301, 24.197], [1.207, 7.426, 20.498], [8.329, 1.926, 22.726], [1.253, 6.209, 18.752], [4.79, 2.294, 20.658], [1.326, 0.494, 24.254], [8.337, 6.172, 18.915], [0.958, 6.968, 16.825], [4.83, 8.554, 24.205], [4.83, 7.178, 22.736], [5.974, 3.48, 15.639], [10.038, 5.059, 18.694], [3.079, 9.842, 23.83], [4.785, 7.346, 20.577], [10.08, 9.844, 23.829], [5.015, 4.621, 19.657], [3.078, 0.808, 22.439], [8.329, 5.741, 24.256], [4.824, 5.74, 24.259], [6.582, 8.586, 22.254], [8.463, 0.91, 18.515], [10.078, 6.06, 22.437], [1.365, 1.024, 18.995], [1.337, 2.228, 20.621], [1.327, 5.74, 24.252], [3.078, 6.061, 22.436], [1.325, 3.301, 24.192], [6.578, 6.062, 22.444], [3.073, 7.426, 18.678], [3.072, 3.33, 22.242], [10.076, 4.59, 23.821], [2.883, 10.166, 18.208], [10.078, 8.581, 22.251], [9.905, 7.589, 18.63], [10.04, 3.588, 20.133], [3.074, 4.59, 23.823], [4.827, 1.926, 22.73], [8.361, 2.126, 20.618], [1.487, 10.012, 20.446], [6.58, 9.844, 23.835], [4.9, 9.856, 20.101], [1.327, 1.926, 22.723], [-0.353, 8.855, 20.198], [1.332, 8.552, 24.2], [8.327, 3.302, 24.195], [10.073, 3.332, 22.238], [4.712, 6.293, 18.615], [-0.116, 8.714, 16.867], [3.197, 8.875, 20.144], [8.238, 9.896, 19.863], [6.576, 3.335, 22.244], [6.578, 0.811, 22.445], [8.33, 8.553, 24.208], [8.359, 7.42, 20.619], [2.897, 4.852, 18.067], [6.576, 4.591, 23.828], [6.562, 3.14, 20.077], [3.201, 3.611, 20.138], [8.056, 4.625, 20.127], [8.333, 0.495, 24.256], [6.507, 8.746, 20.126], [0.905, 4.131, 16.51], [9.307, 7.359, 13.407], [1.354, 9.701, 15.81], [5.042, 6.18, 16.541], [3.087, 8.584, 22.249], [2.927, 2.419, 18.577], [8.33, 7.18, 22.736], [4.598, 7.466, 14.908], [8.887, -0.024, 16.746], [3.702, 1.526, 15.927], [3.227, 3.976, 15.422], [6.522, 7.239, 18.721], [0.743, 4.461, 12.128], [2.377, 3.252, 16.823], [7.328, 5.154, 17.352], [1.663, 5.748, 15.375], [1.467, 1.574, 16.884], [6.367, 8.271, 15.075], [6.422, 5.147, 15.779], [1.056, 8.474, 12.903], [0.039, 9.998, 18.482], [1.446, 4.698, 20.229], [7.332, 9.388, 16.07], [4.477, 2.635, 14.437], [6.947, 2.119, 18.429], [2.904, -0.063, 16.397], [7.926, 5.626, 14.808], [2.746, 7.272, 14.672], [7.539, 0.177, 12.236], [10.094, 2.128, 18.724], [8.597, 8.031, 16.301]]}, "run_times": ["melt and quench of 2 cells with the learned potential PET-MAD, 64 runs (168 atoms): 2,163 to 6,279 s each on 4 vCPUs (AMD EPYC, Intel Xeon).", "r²SCAN relaxation, 128 runs (168 atoms): 108 to 1,215 s each on 16 vCPUs (AMD EPYC, Intel Xeon).", "HSE06 single point, 4 runs (168 atoms): 489 to 774 s each on 16 vCPUs (AMD EPYC)."]}